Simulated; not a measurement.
{"material": "amorphous Si₃₆H₂₇B₂₁N₁₆ at 2.413 g/cm³", "nominal_atomic_percent": {"B": 21.0, "H": 27.0, "N": 16.0, "Si": 36.0}, "how_its_cells_were_made": "Learned potentials (NEPs) cooled 6 melts of about 123 atoms (starting temperature 2800 to 3200 K) at 6.6 to 98 K/ps, at the stated density. Of several coolings of each, the amorphous one of lowest energy was annealed by the learned potential PET-MAD. The amorphous ones were 6 from NEP89. VASP, in r²SCAN+rVV10 without spin, then relaxed each glass's atoms at 0 K. Springs hindered gas molecules from forming while it was hot. The density is an input. So fast a quench leaves far more dangling bonds than a real film has, and the composition may really crystallise or unmix.", "cell": "Number 1 of 6. One cell's values scatter about the glass's.", "atoms_in_the_cell": {"B": 26, "H": 34, "N": 20, "Si": 45}, "structure": {"method": "A learned potential's quench, last relaxed in r²SCAN+rVV10 by our DFT code.", "cubic_cell_side_angstrom": 10.856, "positions_angstrom": {"B": [[1.41, 9.94, 10.31], [7.28, 10.04, 8.01], [3.24, 6.16, 6.53], [7.16, 9.92, 5.39], [6.17, 3.58, 9.07], [2.52, 7.94, 1.32], [6.47, 4.02, 10.63], [6.54, 8.01, 9.34], [0.33, 8.6, 10.54], [10.56, 8.47, 1.29], [10.86, 10.13, 0.55], [0.51, 9.73, 2.23], [2.02, 8.27, 10.52], [10.03, 7.49, 7.64], [1.11, 5.17, 8.88], [0.12, 10.67, 7.42], [2.83, 9.51, 0.58], [7.57, 2.23, 2.4], [1.59, 10.59, 1.13], [0.96, 7.36, 0.73], [1.42, 10.81, 8.8], [1.32, 3.69, 9.72], [2.23, 9.38, 2.23], [3.94, 10.46, 8.33], [9.83, 0.72, 0.22], [1.06, 8.07, 2.34]], "H": [[7.64, 2.11, 10.33], [1.65, 1.12, 9.22], [9.82, 10.5, 7.74], [5.08, 9.19, 7.06], [2.53, 7.83, 9.49], [0.28, 8.81, 5.27], [4.92, 2.62, 1.79], [8.29, 8.79, 2.74], [3.91, 10.16, 9.47], [0.68, 6.22, 0.54], [9.48, 8.04, 1.46], [2.96, 9.67, 3.13], [7.66, 6.73, 3.26], [9.58, 9.26, 4.29], [6.24, 2.32, 8.85], [7.8, 7.39, 1.11], [4.96, 1.33, 3.53], [3.94, 9.86, 0.43], [9.14, 9.61, 9.75], [9.28, 5.4, 10.51], [0.81, 4.91, 7.61], [10.72, 1.55, 0.11], [8.67, 7.27, 10.18], [10.79, 8.05, 9.56], [0.56, 2.75, 9.37], [9.25, 4.0, 8.41], [4.96, 10.64, 2.37], [3.41, 7.21, 1.6], [3.93, 8.34, 7.82], [0.15, 5.79, 9.23], [8.27, 5.06, 1.66], [0.72, 3.88, 10.78], [4.76, 0.04, 5.6], [2.5, 10.73, 8.11]], "N": [[7.35, 10.35, 1.41], [7.37, 8.57, 8.2], [5.83, 4.23, 7.87], [4.67, 0.84, 7.99], [0.61, 7.57, 7.48], [5.56, 0.96, 10.83], [4.11, 9.26, 7.38], [6.18, 8.79, 10.49], [3.86, 5.75, 10.48], [0.52, 6.11, 5.15], [9.16, 6.9, 6.7], [6.96, 10.55, 6.71], [5.84, 8.3, 2.57], [6.3, 6.61, 6.6], [6.87, 10.7, 4.2], [6.23, 6.62, 9.32], [6.11, 2.18, 5.69], [3.9, 6.42, 7.88], [7.57, 8.57, 5.28], [7.38, 10.84, 9.18]], "Si": [[2.85, 6.12, 9.19], [8.66, 0.47, 1.95], [8.37, 4.33, 0.14], [8.42, 7.89, 3.87], [7.6, 7.63, 6.72], [4.79, 1.7, 9.49], [6.28, 5.65, 5.14], [6.22, 9.99, 2.72], [3.04, 9.32, 5.85], [9.45, 2.59, 1.33], [3.36, 4.24, 6.0], [2.52, 0.56, 5.1], [9.71, 6.39, 5.09], [6.6, 10.44, 10.69], [2.03, 2.47, 6.38], [2.93, 2.77, 10.5], [7.23, 1.59, 4.34], [0.26, 2.84, 4.89], [0.58, 1.76, 7.99], [8.94, 2.59, 5.58], [6.13, 2.36, 0.97], [0.25, 0.57, 5.42], [2.19, 1.53, 1.49], [0.56, 2.92, 2.56], [8.55, 1.2, 9.58], [5.59, 5.82, 10.76], [3.54, 1.66, 3.35], [3.46, 3.9, 3.77], [5.13, 4.93, 2.5], [1.32, 6.23, 6.68], [5.55, 5.95, 7.94], [9.18, 8.27, 9.24], [10.15, 10.45, 3.59], [6.36, 7.68, 1.03], [3.42, 7.29, 4.87], [8.31, 4.65, 4.75], [7.41, 4.19, 2.72], [5.52, 3.72, 6.19], [9.28, 2.6, 7.87], [0.9, 9.05, 6.61], [1.79, 4.85, 2.46], [1.46, 6.72, 3.75], [5.6, 0.79, 6.53], [5.22, 6.97, 3.53], [3.44, 4.63, 0.88]]}}, "density": {"method": "It's an input.", "g_per_cm3": 2.41}, "pressure": {"method": "The static pressure at that density, in r²SCAN+rVV10 by our DFT code.", "known_error": "It was within 1.5 GPa of VASP's in 19 films. It depends on the quench, and isn't a prediction of a deposited film's stress.", "gpa": 7.5}, "thermal_conductivity": {"method": "Calculated by the harmonic theory of Allen and Feldman, in r²SCAN+rVV10 without spin, by our plane-wave PAW DFT code. That relaxed the cell's atoms again at its volume, to 0.003 eV/Å, and found its force constants by perturbation theory, at 500 eV and the k-point (¼, ¼, ¼). They were interpolated to 4×4×4 wavevectors, with the long-ranged forces of the Born charges. A mode's diffusivity sums its couplings to the others by the heat flux, and we gave that sum's delta function a Gaussian's standard deviation of 1.6 meV, which is four spacings of the lower half of the modes. The modes have Bose–Einstein statistics, and the structure is frozen at every temperature. Anharmonicity, the long free paths of sound waves, any electrons' heat and a film's interfaces are left out.", "known_error": "It failed its check, and can read far too low. For 17 films of silicon nitride, silicon and carbon at room temperature, it gave a median 0.7 of the measured value, and 0.4 to 1.0 for eight in ten. It told them apart no better than one constant does. Hydrogenated silicon came out at a third of the measured value, and a bulk diamond-like carbon at under a tenth. Three carbon films read 0.8 to 1.5 at room temperature, and 0.4 to 0.9 at 100 K.", "cautions": ["Some of these results are doubtful; see the notes after them."], "at_300_k_w_per_m_k": 0.777, "along_x_y_and_z_at_300_k_w_per_m_k": [0.63, 0.764, 0.935], "by_temperature_w_per_m_k": {"100 K": 0.382, "150 K": 0.54, "200 K": 0.648, "250 K": 0.723, "300 K": 0.777, "400 K": 0.845, "500 K": 0.885, "600 K": 0.909}, "notes_on_the_results": {"cautions": ["In this cell, halving or doubling the Gaussian changes the value at 100 K by 19%."]}}, "dielectric_response": {"method": "Perturbation theory in r²SCAN+rVV10 by our DFT code, on a shifted 2×2×2 mesh, with the ions' part from the harmonic modes at Γ. One soft mode can dominate that part in a cell.", "known_error": "These weren't checked against measurements, and defect levels in a quenched cell's gap can inflate them. In 16 cells the electronic constant was a median 7% above that of a method in VASP, and the static one 11%.", "electronic_dielectric_constant": 8.43, "static_dielectric_constant": 11.8, "mean_born_charges_e": {"B": 0.12, "H": -0.47, "N": -2.9, "Si": 1.57}}, "run_times": ["r²SCAN+rVV10 relaxation, perturbation theory with a field and Allen–Feldman sums in our DFT code (125 atoms): 870 s on 16 vCPUs (AMD EPYC)."]}